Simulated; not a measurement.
{"formula": "RaNi4O8", "space_group": "R-3m", "property": "Bader charges", "method": {"name": "r²SCAN+U (U = 2.4 eV on Ni), with Bader's analysis of the density", "program": "our DFT code", "known_error": "In our tests on over 100 crystals, our DFT code's and VASP's mean charges of an element differed by 0.01 e in the median, and by about 0.3 e at most, in perchlorates, where our DFT code's match a calculation with all the electrons."}, "notes": ["Sites are numbered by element in the order of the structure's list, and are given only where an element's atoms differ by 0.05 e or more.", "A Bader charge is not an oxidation state: in a salt it's usually smaller, and in an alloy it also counts how the atoms share the space.", "Our own script averages the atoms' charges, and gives any maximum of the density on a bond between two like atoms of a non-metal or metalloid to those atoms.", "The values leave out spin–orbit coupling.", "The remaining notes are on the crystal's structure and ground state.", "Rough estimates, from structures that learned potentials relaxed, put some other structures of this formula higher, and DFT didn't calculate them.", "Nearly all the compounds of Ra from which the hull is built are copies of like elements' compounds, so a missing competing phase is likelier than usual.", "In our tests on oxides of divalent Mn or Ni, the gap in r²SCAN with a U was mostly too narrow, by up to 1.8 eV.", "r²SCAN+U can choose the wrong magnetic order, or give one to a crystal that really has none."], "values": {"mean_charges_e": {"Ra": 1.74, "Ni": 1.48, "O": -0.96}, "charges_of_unlike_sites_e": {"Ni1": 1.36, "Ni2": 1.52, "O1": -0.86, "O2": -0.99}, "mean_basin_volumes_Å3": {"Ra": 32.1, "Ni": 7.2, "O": 13.1}}, "structure": {"cell": {"a": 5.678, "c": 19.642}, "sites": [["Ra", "3a", 0, 0, 0], ["Ni", "3b", 0, 0, 0.5], ["Ni", "9d", 0.5, 0, 0.5], ["O", "6c", 0, 0, 0.2155], ["O", "18h", 0.1566, 0.8434, 0.1166]], "relaxed_in": "r²SCAN+U (U = 2.4 eV on Ni)", "starting_structure": "a guess, made by putting other elements into another crystal's structure, with its cell estimated from like compounds, by learned potentials and a fit to DFT's volumes"}, "ground_state": {"method": "r²SCAN+U", "program": "our DFT code", "energy_above_hull_meV_per_atom": 50, "magnetic_order": "antiferromagnetic"}, "notes_on_the_results": {"notes": ["The basins leave out 9% of the cell, where the density is under 0.001 electrons per bohr³."]}, "run_times": {"this_property": ["Our DFT code, r²SCAN+U single point with Bader charges (26 atoms, 128 k-points, spin-polarised): 2.0 min on 16 vCPUs (Intel Xeon)."]}}